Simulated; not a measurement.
{"formula": "Sr2HfSnO6", "space_group": "P2_1/c", "property": "electric field gradients and quadrupole couplings", "method": {"name": "r²SCAN", "program": "dft", "known_error": "In our tests on 74 crystals, 83 quadrupole couplings of various elements lay typically 10% from the measured ones, and within 25% four times in five, though small ones can be far off."}, "notes": ["The gradients are for atoms at rest. Vzz is the tensor's principal value of largest size. A coupling is the size of eQVzz/h, for the isotope's tabulated quadrupole moment Q (Stone, IAEA, INDC(NDS)-0833, 2021). A site's number counts its element's sites in the structure's order.", "Spin–orbit coupling is left out, which can move the gradients at and beside Hf and Sn. In our tests it moved some heavy elements' by next to nothing, and Bi's in Bi₂Se₃ by over half.", "The remaining notes are on the crystal's structure and ground state.", "The gap in r²SCAN is typically 20 to 30% too narrow, by our tests."], "caution": "The crystal's structure or ground state is in some doubt; see the notes after the results.", "structure": {"cell": {"a": 5.745, "b": 5.762, "c": 9.949, "beta": 125.24}, "sites": [["Sr", "4e", 0.2556, 0.0246, 0.7504], ["Hf", "2a", 0, 0, 0], ["Sn", "2d", 0.5, 0, 0.5], ["O", "4e", 0.1854, 0.0128, 0.2508], ["O", "4e", 0.2549, 0.7189, 0.0346], ["O", "4e", 0.3156, 0.2202, 0.0341]], "relaxed_in": "r²SCAN", "starting_structure": "a calculated one from the Alexandria database"}, "values": {"sites": {"Sr": {"Vzz_1e21_V_per_m2": -4.32, "asymmetry": 0.58, "isotope": "87Sr", "quadrupole_coupling_size_MHz": 31.9, "highest_NQR_line_MHz": 5.16}, "Hf": {"Vzz_1e21_V_per_m2": 1.95, "asymmetry": 0.53, "isotope": "177Hf", "quadrupole_coupling_size_MHz": 159, "highest_NQR_line_MHz": 33.0}, "Sn": {"Vzz_1e21_V_per_m2": 0.73, "asymmetry": 0.37}, "O1": {"Vzz_1e21_V_per_m2": 4.99, "asymmetry": 0.19, "Vzz_axis": "towards a neighbouring Sn", "isotope": "17O", "quadrupole_coupling_size_MHz": 3.09, "highest_NQR_line_MHz": 0.921}, "O2": {"Vzz_1e21_V_per_m2": 4.96, "asymmetry": 0.24, "Vzz_axis": "towards a neighbouring Sn", "isotope": "17O", "quadrupole_coupling_size_MHz": 3.07, "highest_NQR_line_MHz": 0.91}, "O3": {"Vzz_1e21_V_per_m2": 4.89, "asymmetry": 0.23, "Vzz_axis": "towards a neighbouring Sn", "isotope": "17O", "quadrupole_coupling_size_MHz": 3.03, "highest_NQR_line_MHz": 0.898}}}, "ground_state": {"method": "r²SCAN", "program": "dft", "energy_above_hull_meV_per_atom": 0, "magnetic_order": "none"}, "notes_on_the_results": {"notes": ["By Löwdin's projections, O1's p orbital along the axis of Vzz holds 1.59 electrons, and the two across it 1.73 each on average; O2's p orbital along the axis of Vzz holds 1.59 electrons, and the two across it 1.73 each on average; O3's p orbital along the axis of Vzz holds 1.59 electrons, and the two across it 1.73 each on average. These counts move charge from anions to cations, so they compare only between sites with like neighbours, and to about 0.03 electron. In our tests an imbalance of under 0.2 electron followed the gradient poorly.", "The remaining notes are on the crystal's structure and ground state.", "Learned potentials relaxed some other structures of this formula and put them higher, and DFT didn't calculate them, so one may still be lower."]}, "run_times": {"this_property": ["r²SCAN single point with electric field gradients (20 atoms, 150 k-points): 13 s on 16 vCPUs (AMD EPYC).", "r²SCAN single point (20 atoms, 150 k-points): 15 s on 16 vCPUs (AMD EPYC).", "Together these used 7.5 vCPU-minutes."]}}